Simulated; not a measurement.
{"formula": "Na3U2NpS6", "space_group": "C2/m", "property": "Mössbauer parameters", "of": {"nucleus": "237Np"}, "method": {"name": "r²SCAN", "program": "dft", "known_error": "In our tests its isomer shifts missed 6 measured ones by 6 mm/s on average, of a range of 92."}, "notes": ["The parameters are for atoms at rest. They are calculated with harder PAW data than usual. Velocities are for the γ ray of 59.54 keV. The coupling is eQVzz, for the ground level's tabulated quadrupole moment Q of +3886 mb (Stone, IAEA, INDC(NDS)-0833, 2021).", "The isomer shift is against NpAl₂, from the density at the nucleus by a straight line that is fitted to the measured shifts of 6 sites. So few sites, of which only one is in a metal, make the known error itself unsure. The one of Np(VI) was missed by 16 mm/s when it was left out of the fit. We haven't compared this nucleus's calculated couplings with measured ones.", "Spin–orbit coupling is left out, which can move the gradients at and beside U and Np. In our tests it moved some heavy elements' by next to nothing, and Bi's in Bi₂Se₃ by over half.", "The gradients are those of the magnetic state, whose order, uneven filling of the orbitals or slight distortion can give a site a gradient or an asymmetry that the structure's symmetry forbids.", "The remaining notes are on the crystal's structure and ground state.", "A partly filled 5f shell has several states in r²SCAN, and a calculation can end in one that is up to 0.1 eV per atom above the lowest, with another gap and another ranking of the magnetic orders.", "The ground state's moments on uranium and neptunium are the spins alone, without the orbital moments that spin–orbit coupling brings. The real moments on uranium and neptunium, and their order, may be quite different, or they may vanish.", "r²SCAN puts the filled 5f levels of uranium and neptunium too high and the empty ones too low, which can close a gap.", "r²SCAN can give a metal moments that are too large, or that the real one lacks, and can choose the wrong order."], "caution": "The crystal's structure or ground state is in some doubt; see the notes after the results.", "structure": {"cell": {"a": 17.782, "b": 4.06, "c": 8.172, "beta": 103.71}, "sites": [["Na", "2a", 0, 0, 0], ["Na", "4i", 0.3337, 0, 0.6653], ["U", "4i", 0.3333, 0, 0.1666], ["Np", "2c", 0, 0, 0.5], ["S", "4i", 0.164, 0, 0.5925], ["S", "4i", 0.17, 0, 0.0758], ["S", "4i", 0.4962, 0, 0.2578]], "relaxed_in": "r²SCAN", "starting_structure": "a calculated one from the Alexandria database"}, "values": {"sites": {"Np": {"isomer_shift_mm_per_s": 22, "quadrupole_coupling_mm_per_s": null}}}, "ground_state": {"method": "r²SCAN", "program": "dft", "energy_above_hull_meV_per_atom": 1, "magnetic_order": "antiferromagnetic", "kind_of_order_is_decided_in_this_method": false}, "notes_on_the_results": {"notes": ["At Np the calculation gives a quadrupole coupling eQVzz of +17.46 mm/s, from Vzz = +8.92 at 61° to its shortest bond (to S) and η = 0.25, with Vzz in 10²¹ V/m².", "No quadrupole coupling is given as a value, since the f shell may be partly filled, and this calculation can't be relied on for which of its orbitals are filled.", "No hyperfine field is given, since at Np it usually comes mostly from the 5f electrons' orbital moment, which needs spin–orbit coupling.", "The remaining notes are on the crystal's structure and ground state.", "The magnetic order is undecided, since the lowest states are too close to rank with confidence.", "The ground state's bands, in r²SCAN, touch or overlap only slightly, and that functional can close a real gap.", "Spin–orbit coupling takes the ground state's density of states at the Fermi level from 0.09 to 0.12 per eV per atom."]}, "run_times": {"this_property": ["r²SCAN single point with electric field gradients (24 atoms, 400 k-points, spin-polarised, 800 eV cutoff): 23 min on 32 vCPUs (Intel Xeon).", "r²SCAN single point with electric field gradients (24 atoms, 144 k-points, spin-polarised, 800 eV cutoff): 15 min on 16 vCPUs (Intel Xeon).", "Together these used 16 vCPU-hours."]}}